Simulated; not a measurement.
{"formula": "YTiO3", "space_group": "Pnma", "property": "the optical frequencies, with the atoms that move in each", "method": {"name": "lattice dynamics at Γ, starting from the crystal as relaxed in r²SCAN+D4", "program": "our DFT code", "run_in": "r²SCAN+D4", "as_run": ["Our DFT code calculated the vibrations at Γ from displacements in r²SCAN+D4, for the relaxed crystal, in its magnetic order."], "in_general": "The harmonic frequencies at the zone centre of the primitive cell are calculated in the ground state's own method and magnetic order, for a metal or an insulator. They leave out the longitudinal shift, anharmonicity and the rest of the zone, so they can't show that a crystal is stable. Against 15 or more crystals' measurements, r²SCAN's and HSE06's highest frequency was typically 2 or 3% off, more if soft. Our DFT code gives the force constants, or VASP the forces on displaced atoms, from which our own scripts take them. The scripts impose the crystal's symmetry and the acoustic sum rule, and find the modes."}, "notes": ["Our DFT code calculated the vibrations at Γ from displacements in r²SCAN+D4, for the relaxed crystal, in its magnetic order."], "structure": {"cell": {"a": 5.697, "b": 7.579, "c": 5.293}, "sites": [["Y", "4c", 0.0751, 0.25, 0.4761], ["Ti", "4a", 0, 0, 0], ["O", "4c", 0.4568, 0.25, 0.6226], ["O", "8d", 0.1927, 0.5573, 0.6903]], "relaxed_in": "r²SCAN+D4", "starting_structure": "a measured one from the Crystallography Open Database"}, "values": {"lowest_optical_vibration_at_Γ_in_cm⁻¹": 107, "highest_vibration_at_Γ_without_the_longitudinal_shift_in_cm⁻¹": 613}, "notes_on_the_results": {"notes": ["Optical vibrations at Γ in cm⁻¹, each with the element that has the largest share of its kinetic energy: 107 (77% Y), 136 (74% Y), 140 (92% Y), 147 (91% Y), 150 (73% Y), 157 (93% Y), 167 (78% Y), 170 (88% Y), 175 (48% O), 182 (44% Ti), 199 (73% Ti), 206 (45% Y), 216 (97% Y), 228 (89% Ti), 236 (45% Y), 264 (68% Ti), 266 (84% O), 278 (85% O), 285 (61% O), 303 (89% O), 308 (75% Ti), 309 (97% O), 311 (95% O), 319 (98% O), 320 (83% Ti), 324 (99% O), 325 (68% O), 334 (93% O), 338 (69% Ti), 343 (70% O), 357 (48% Ti), 358 (50% O), 365 (53% Ti), 368 (81% O), 370 (55% Ti), 404 (98% O), 408 (76% O), 412 (97% O), 417 (74% Ti), 440 (84% O), 450 (99% O), 452 (100% O), 483 (99% O), 483 (89% O), 487 (98% O), 495 (90% O), 505 (97% O), 510 (88% O), 510 (100% O), 517 (100% O), 522 (92% O), 528 (95% O), 535 (89% O), 538 (100% O), 546 (78% O), 555 (100% O), 613 (97% O). In a polar crystal these are the transverse frequencies.", "Each element's frequency in cm⁻¹, if one of its atoms moved in every primitive cell, all in step, with the other atoms held, as a root mean square over sites and directions: Y 191, Ti 316 and O 419. The root mean square of all the frequencies at Γ, with the three acoustic ones as zero, is 364 cm⁻¹."]}, "run_times": {"this_calculation": ["Our DFT code, r²SCAN+D4 finite-difference Γ-point phonons with their ground state (20 atoms, 180 k-points, spin-polarised): 12 min on 16 vCPUs (Intel Xeon)."]}}